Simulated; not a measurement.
{"formula": "Y4SbTe3", "space_group": "Cmmm", "property": "relaxed structure and formation energy", "method": {"name": "r²SCAN+rVV10", "program": "dft"}, "notes": ["A learned potential took the relaxation's first steps, and DFT finished it. No distortion of lower symmetry was looked for, except any that an order of spins or orbitals brings, so the crystal may be unstable against one.", "The values with spin–orbit coupling rest on a further run, with no atom moved. All the others leave it out.", "The hull is built from a list of measured and predicted phases of these elements, in the same method. Most of those were relaxed by a learned potential and then loosely by DFT, which in a few left the potential's cell as it was.", "In our tests the cohesive energies of 22 transition metals missed by 0.4 eV per atom on average, and a compound carries its elements' errors in proportion.", "The states at the Fermi level are averaged over about 0.1 eV.", "A label such as Y1 counts that element's sites, in the structure's order.", "The formation energy is relative to hcp Y (ferromagnetic in r²SCAN+rVV10, unlike the real metal; the moments lower that metal by about 40 meV per Y atom), rhombohedral Sb and trigonal Te."], "values": {"formation_energy_eV_per_atom": -1.543, "energy_above_hull_meV_per_atom": 10, "cohesive_energy_eV_per_atom": 5.0, "band_gap_eV": 0.0, "states_at_fermi_level_per_eV_per_atom": 0.48, "unenhanced_sommerfeld_coefficient_mJ_per_K2_per_mol_of_atoms": 1.14, "density_g_per_cm3": 6.13, "volume_Å3_per_atom": 29.13, "magnetic_order": "none", "formation_energy_with_spin_orbit_eV_per_atom": -1.536, "band_gap_with_spin_orbit_eV": 0.0, "states_at_fermi_level_with_spin_orbit_per_eV_per_atom": 0.49, "dimensions_of_bonding": 3, "is_polar": false, "nearest_neighbours_Å": {"Y–Sb": 3.01, "Y–Te": 3.08}, "neighbours": {"Y1": "2 Sb at 3.02 Å and 4 Te (2 at 3.08 and 2 at 3.13 Å)", "Y2": "1 Sb at 3.01 Å and 5 Te (4 at 3.08 and 1 at 3.15 Å)", "Sb": "6 Y (2 at 3.01 and 4 at 3.02 Å) [octahedron]", "Te1": "6 Y (4 at 3.13 and 2 at 3.15 Å)", "Te2": "6 Y at 3.08 Å"}, "lowest_mixture_of_other_formulas": [{"formula": "YTe", "space_group": "P6_3/mmc", "share_of_atoms": 0.5, "formation_energy_eV_per_atom": -1.578, "structure_is_by_analogy": true}, {"formula": "Y2SbTe", "space_group": "R-3m", "share_of_atoms": 0.5, "formation_energy_eV_per_atom": -1.527, "structure_is_by_analogy": true}], "energy_above_that_mixture_meV_per_atom": 10}, "structure": {"cell": {"a": 8.694, "b": 12.319, "c": 4.351}, "sites": [["Y", "4g", 0.2591, 0, 0], ["Y", "4j", 0, 0.2555, 0.5], ["Sb", "2c", 0.5, 0, 0.5], ["Te", "2d", 0, 0, 0.5], ["Te", "4e", 0.25, 0.25, 0]], "relaxed_in": "r²SCAN+rVV10", "before_relaxation": {"source": "a calculated one from the Alexandria database", "space_group": "Cmmm", "cell": {"a": 8.777, "b": 12.368, "c": 4.364}, "sites": [["Y", "4g", 0.2595, 0, 0], ["Y", "4j", 0, 0.2556, 0.5], ["Sb", "2c", 0.5, 0, 0.5], ["Te", "2d", 0, 0, 0.5], ["Te", "4e", 0.25, 0.25, 0]]}}, "notes_on_the_results": {"notes": ["Through its 4 Te, Y1 shares edges with 5 Y, and corners with 10 Y (Y–Te–Y 88 to 180°). Through its 5 Te, Y2 shares edges with 8 Y, and corners with 9 Y (Y–Te–Y 88 to 180°). That count leaves out Sb.", "The YTe in the mixture lies 35 meV per atom below a measured form, which is in space group Fm-3m (COD 9008769).", "Another structure of this formula, one from Alexandria in space group Pm-3m, lies 4 meV per atom above the crystal, which counts as a tie, and has nearly the same volume.", "No lower state came from starting with parallel spins."], "on_the_method": {"known_error": "On compounds with a large volume per atom in our tests, it missed measured formation enthalpies by 0.06 eV per atom and volumes by 1.7% on average. Its competing phases and elements may have used any of our builds. Put on one zero, their energies agreed within 0.13 meV per atom in nine of ten, but about one magnetic run in fifty ended in another state."}}, "run_times": {"relaxation_and_ground_state": ["The learned potential PET-MAD, first guess at the structure, which DFT may not use (8 atoms): 16 s on 4 vCPUs (AMD EPYC).", "r²SCAN+rVV10 single point, 4 runs (8 atoms): from 9 s (128 k-points, light settings) to 18 s (54 k-points, spin-polarised) on 4 vCPUs (Intel Xeon), summing to 59 s.", "r²SCAN+rVV10 single point (8 atoms, 384 k-points): 7 s on 16 vCPUs (Intel Xeon).", "r²SCAN+rVV10 relaxation, 2 runs (8 atoms, 4 steps): 15 s (384 k-points) and 17 s (150 k-points) on 16 vCPUs (Intel Xeon).", "r²SCAN+rVV10 single point with band energies (8 atoms, 224 k-points, bands at 176 k-points): 15 s on 16 vCPUs (Intel Xeon).", "r²SCAN+rVV10 single point with density of states (8 atoms, 105 k-points, 840-point k-mesh for the density of states): 18 s on 16 vCPUs (Intel Xeon).", "r²SCAN+rVV10+SOC single point with density of states (8 atoms, 105 k-points, 840-point k-mesh for the density of states): 42 s on 16 vCPUs (Intel Xeon).", "Together these used 35 vCPU-minutes."]}}